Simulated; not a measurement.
{"material": "VPd₂ on ZnO(10-10)", "family": "contacts to zinc oxide and gallium oxide", "design": {"semiconductor": "ZnO", "face": "(10-10)", "contact": "VPd2"}, "name": "VPd₂ on ZnO(10-10)", "semiconductor": "ZnO", "semiconductor_face": "(10-10)", "contact": "VPd2", "contact_structure": "relaxed from COD 1523676", "contact_space_group": "Immm", "spin": "none, so any magnetic order is left out", "terminating_element": null, "segregated_element": null, "method": "Periodic cells of alternating semiconductor and contact, each with two interfaces and its own orientation of the contact, which takes the strain. The learned potential PET-MAD chose each cell's endings and arrangement. Our DFT code then relaxed all but the semiconductor's middle in r²SCAN (PAW, 480 eV). A barrier joins r²SCAN's Fermi level to the bulk's HSE06 band edges through the electrostatic potential in that middle, with spin–orbit coupling in the valence edge. It and the interface energy are means of the cell's two interfaces. The interface energy is against the bulk semiconductor and the strained contact, whose strain energy is the learned potential's, at the chemical potentials given, which are in the middle of any range that is left free, and against the pure element for any added atoms. That with no reservoir has each cell at the potentials that favour it least, of those that the two crystals allow. A relaxation has settled once its forces are under 0.12 eV/Å and the next step promises under 0.03 eV, or once they are under 0.35 eV/Å and two steps have gained under 0.03 eV.", "check_against_measurements": {"summary": "This method failed its comparison with measurements on such contacts. Against published electron barriers of 28 contacts on ZnO and β-Ga₂O₃, it was 0.57 eV off (root mean square), and 0.28 eV too low on average. The difference between two contacts was 0.75 eV off, which is worse than the 0.25 eV of predicting none, as it makes barriers vary with the metal far more than measured ones do. Compounds and interface energies are unchecked. That comparison came before the search was made to favour stoichiometric faces, and a rerun of most of its cases was still worse than predicting none. The calculated gaps of ZnO and β-Ga₂O₃ are only 2.50 and 4.19 eV, against a measured 3.35 (as quoted in Allen's thesis, University of Canterbury, 2008) and 4.88 (as quoted by Mock et al., Physical Review B 96, 245205, 2017), so hole barriers are probably too low. So these values are this method's, and aren't known to be a real contact's.", "properties": {}}, "notes": ["with one cell, the barrier is that of the arrangement found, and another search could give a different one", "every interface is clean and at 0 K; the search lets the outer 3 to 4 Å of each crystal mix, which for a reactive metal can take up most or all of the contact, as that may be only 11 Å thick", "the search is short and can miss the lowest arrangement, and the barriers have no image lowering or band bending", "the k-mesh is shifted to leave out the zone's centre, so states at a band's very edge aren't sampled; a negative barrier means that the Fermi level lies in the band, and its size is rough", "VASP supplied the band edges' small steps from the k-mesh to the true extrema, and the spin–orbit shift", "in choosing the cells, any more or less O than a stoichiometric face has was priced at whichever end of the semiconductor's range of chemical potentials favours it least"], "caution": "Some of these results are doubtful; see the notes after them.", "electron_barrier_eV": 0.08, "hole_barrier_eV": 2.42, "hse06_band_gap_eV": 2.5, "interface_energy_J_per_m2": 0.55, "interface_energy_with_no_reservoir_J_per_m2": 1.16, "values_are": "means over the cells", "cells_without_a_result": 0, "barrier_standard_error_eV": 0.27, "barrier_standard_error_is": "from the 0.27 eV by which such a contact's cells usually scatter", "chemical_potentials_against_the_elements_eV": {"Zn": -1.64, "O": -1.64, "V": -0.42, "Pd": -0.21}, "cells": [{"contact_face": "(011)", "contact_strains_percent": [2.5, 0.3], "area_angstrom2": 50.8, "formula": "O56Pd33V18Zn54", "electron_barrier_eV": 0.08, "hole_barrier_eV": 2.42, "interface_energy_J_per_m2": 0.55, "rough_electron_barriers_at_the_semiconductors_upper_and_lower_faces_from_the_field_in_its_middle_eV": [-0.12, 0.28], "k_mesh": [4, 4, 1], "largest_force_eV_per_angstrom": 0.11, "relaxation_settled": true, "thickest_mixed_layer_angstrom": 1.2, "contact_atoms": 51, "contact_atoms_over_3.6_angstrom_from_the_semiconductors": 27, "structure_from_the_learned_potential": {"lattice_angstrom": [[-3.239, 5.226, 0.0], [-6.478, -5.226, 0.0], [3.629, -0.596, 40.293]], "species": ["Pd", "Pd", "Pd", "Pd", "Pd", "Pd", "Pd", "Pd", "Zn", "V", "V", "V", "O", "O", "Pd", "O", "O", "Zn", "Zn", "Zn", "O", "Zn", "O", "O", "Zn", "Zn", "O", "O", "Zn", "O", "Zn", "O", "Zn", "Zn", "O", "Zn", "O", "O", "O", "O", "Zn", "Zn", "Zn", "Zn", "O", "Zn", "O", "Zn", "O", "Zn", "O", "Zn", "O", "Zn", "O", "Zn", "O", "Zn", "O", "Zn", "O", "Zn", "O", "Zn", "O", "Zn", "O", "Zn", "O", "Zn", "O", "Zn", "O", "Zn", "O", "Zn", "O", "Zn", "O", "Zn", "O", "Zn", "O", "Zn", "O", "Zn", "O", "Zn", "O", "Zn", "O", "Zn", "Zn", "Zn", "O", "O", "O", "Zn", "Zn", "O", "O", "Zn", "O", "Zn", "O", "Zn", "O", "Zn", "O", "Zn", "O", "O", "Zn", "Zn", "O", "Zn", "Zn", "O", "Zn", "O", "O", "O", "V", "V", "V", "Pd", "Pd", "Pd", "Pd", "Pd", "Pd", "Pd", "Pd", "V", "V", "V", "V", "Pd", "Pd", "Pd", "Pd", "Pd", "Pd", "Pd", "Pd", "V", "V", "V", "V", "Pd", "Pd", "Pd", "Pd", "Pd", "Pd", "Pd", "Pd", "V", "V", "V", "V"], "cartesian_positions_angstrom": [[-4.527, 2.574, -15.755], [-0.425, -0.079, -15.738], [-6.12, -2.705, -15.693], [-5.386, -0.061, -15.683], [-2.103, 1.814, -14.714], [-2.969, -0.756, -14.634], [-7.798, -0.801, -14.611], [-7.006, 1.952, -14.516], [-4.52, 1.241, -13.556], [-6.039, -4.328, -13.436], [-3.932, 3.976, -13.436], [-5.402, -1.431, -13.404], [-3.352, 2.564, -12.54], [-6.252, -2.712, -12.494], [-6.986, 0.468, -12.336], [-0.968, 0.141, -12.324], [-4.551, -0.328, -12.252], [-8.033, -1.873, -12.118], [-3.306, -2.358, -11.7], [-1.602, -0.034, -10.352], [-5.074, 3.235, -10.316], [-4.844, -0.169, -10.2], [-8.113, -1.986, -10.179], [-4.701, -2.117, -10.142], [-8.068, 0.02, -10.115], [-3.363, 2.606, -9.485], [-3.222, 0.628, -9.449], [-6.503, -4.625, -9.373], [-6.435, -2.642, -9.38], [-6.387, 0.556, -9.253], [-6.422, 2.52, -9.047], [-3.272, 3.209, -7.564], [-3.231, 0.037, -7.514], [-3.256, 5.191, -7.471], [-6.468, -2.044, -7.485], [-6.452, -0.086, -7.359], [-3.236, -1.939, -7.312], [-8.105, 0.593, -6.55], [-1.62, 0.628, -6.562], [-4.834, 0.636, -6.537], [-1.651, 2.608, -6.583], [-4.814, 2.616, -6.487], [-4.882, -2.652, -6.488], [-4.851, 0.004, -4.654], [-4.864, -1.973, -4.656], [-1.622, 0.022, -4.672], [-4.85, 3.265, -4.65], [-8.101, -0.012, -4.65], [-8.1, -1.992, -4.708], [-6.478, -2.605, -3.74], [-6.478, -4.585, -3.74], [-3.239, -2.605, -3.74], [-6.478, 0.64, -3.74], [-3.239, 2.62, -3.74], [-3.239, 0.64, -3.74], [-3.239, 0.008, -1.87], [-3.239, -1.973, -1.87], [-6.478, -5.218, -1.87], [-3.239, 3.253, -1.87], [-6.478, 0.008, -1.87], [-6.478, -1.973, -1.87], [-4.858, -2.605, -0.935], [-8.097, 0.64, -0.935], [-4.858, 2.62, -0.935], [-4.858, 0.64, -0.935], [-8.097, -2.605, -0.935], [-1.619, 0.64, -0.935], [-1.619, 0.008, 0.935], [-4.858, 3.253, 0.935], [-8.097, 0.008, 0.935], [-8.097, -1.973, 0.935], [-4.858, 0.008, 0.935], [-4.858, -1.973, 0.935], [-3.239, -2.605, 1.87], [-6.478, 0.64, 1.87], [-3.239, 2.62, 1.87], [-3.239, 0.64, 1.87], [-6.478, -2.605, 1.87], [-6.478, -4.585, 1.87], [-6.478, -5.218, 3.74], [-3.239, 3.253, 3.74], [-6.478, 0.008, 3.74], [-6.478, -1.973, 3.74], [-3.239, 0.008, 3.74], [-3.239, -1.973, 3.74], [-4.86, 2.625, 4.653], [-4.858, 0.646, 4.665], [-8.092, -2.618, 4.646], [-1.617, 0.628, 4.695], [-4.861, -2.611, 4.65], [-8.098, 0.636, 4.68], [-4.858, -0.013, 6.5], [-8.105, -0.015, 6.522], [-1.605, -0.006, 6.555], [-8.065, -1.994, 6.535], [-4.885, -1.992, 6.541], [-4.869, 3.236, 6.55], [-3.219, 2.591, 7.386], [-6.505, 2.598, 7.421], [-3.25, 0.619, 7.453], [-6.477, 0.616, 7.452], [-6.478, -2.646, 7.484], [-6.459, -4.623, 7.522], [-6.41, -0.09, 9.259], [-3.167, 3.196, 9.284], [-3.361, 0.054, 9.324], [-3.352, -1.939, 9.313], [-9.629, -0.05, 9.378], [-6.466, -2.082, 9.43], [-4.881, 2.712, 9.992], [-4.942, 0.789, 10.22], [-1.641, 0.466, 10.225], [-1.64, 2.43, 10.265], [-4.833, -2.766, 10.275], [-7.973, 0.494, 10.319], [-1.827, -0.672, 11.846], [-7.164, -0.212, 12.01], [-8.313, -2.01, 12.092], [-4.903, 1.569, 12.265], [-4.982, -2.458, 12.297], [-3.541, 0.099, 12.426], [-6.623, -4.95, 12.582], [-2.86, 3.868, 13.338], [-4.456, -1.037, 13.338], [-5.52, -3.818, 13.442], [-6.258, 0.602, 14.262], [-5.346, 3.214, 14.246], [-7.005, -1.992, 14.533], [-1.377, 0.64, 14.609], [-4.547, -2.661, 15.535], [-3.041, 2.572, 15.55], [-8.633, -0.06, 15.578], [-3.861, -0.046, 15.576], [-5.398, 1.842, 16.6], [-1.332, -0.847, 16.684], [-6.165, -0.758, 16.69], [-6.936, -3.402, 16.733], [-2.796, 1.074, 17.852], [-8.477, -1.544, 17.858], [-3.631, -1.528, 17.865], [-7.684, 1.09, 17.858], [-0.424, 0.377, 18.911], [-6.098, -2.215, 18.93], [-4.482, 2.989, 18.899], [-5.298, 0.397, 18.903], [-6.795, 2.268, 20.066], [-2.749, -0.37, 20.071], [-7.615, -0.354, 20.061], [-1.95, 2.24, 20.063], [-4.266, 1.511, 21.213], [-3.465, 4.118, 21.204], [-5.068, -1.091, 21.23], [-5.889, -3.714, 21.213], [-1.88, 0.812, 22.277], [-7.558, -1.788, 22.263], [-2.689, -1.798, 22.305], [-6.746, 0.822, 22.277], [-5.002, -2.535, 23.426], [-4.17, 0.115, 23.467], [-9.098, 0.058, 23.429], [-3.406, 2.67, 23.444]]}, "structure_relaxed_in_r2scan": {"lattice_angstrom": [[-3.239, 5.226, 0.0], [-6.478, -5.226, 0.0], [3.539, -0.531, 40.328]], "species": ["Pd", "Pd", "Pd", "Pd", "Pd", "Pd", "Pd", "Pd", "Zn", "V", "V", "V", "O", "O", "Pd", "O", "O", "Zn", "Zn", "Zn", "O", "Zn", "O", "O", "Zn", "Zn", "O", "O", "Zn", "O", "Zn", "O", "Zn", "Zn", "O", "Zn", "O", "O", "O", "O", "Zn", "Zn", "Zn", "Zn", "O", "Zn", "O", "Zn", "O", "Zn", "O", "Zn", "O", "Zn", "O", "Zn", "O", "Zn", "O", "Zn", "O", "Zn", "O", "Zn", "O", "Zn", "O", "Zn", "O", "Zn", "O", "Zn", "O", "Zn", "O", "Zn", "O", "Zn", "O", "Zn", "O", "Zn", "O", "Zn", "O", "Zn", "O", "Zn", "O", "Zn", "O", "Zn", "Zn", "Zn", "O", "O", "O", "Zn", "Zn", "O", "O", "Zn", "O", "Zn", "O", "Zn", "O", "Zn", "O", "Zn", "O", "O", "Zn", "Zn", "O", "Zn", "Zn", "O", "Zn", "O", "O", "O", "V", "V", "V", "Pd", "Pd", "Pd", "Pd", "Pd", "Pd", "Pd", "Pd", "V", "V", "V", "V", "Pd", "Pd", "Pd", "Pd", "Pd", "Pd", "Pd", "Pd", "V", "V", "V", "V", "Pd", "Pd", "Pd", "Pd", "Pd", "Pd", "Pd", "Pd", "V", "V", "V", "V"], "cartesian_positions_angstrom": [[-4.483, 2.628, -15.769], [-0.352, -0.03, -15.742], [-6.015, -2.655, -15.76], [-5.3, -0.002, -15.688], [-2.038, 1.893, -14.772], [-2.871, -0.672, -14.672], [-7.702, -0.745, -14.686], [-6.932, 2.026, -14.522], [-4.45, 1.247, -13.577], [-5.921, -4.334, -13.308], [-3.87, 4.039, -13.476], [-5.375, -1.429, -13.466], [-3.358, 2.608, -12.562], [-6.35, -2.671, -12.585], [-6.9, 0.476, -12.414], [-0.903, 0.16, -12.29], [-4.55, -0.386, -12.245], [-8.06, -1.778, -12.132], [-3.387, -2.372, -11.663], [-1.599, 0.001, -10.372], [-5.101, 3.273, -10.31], [-4.863, -0.12, -10.209], [-8.123, -1.92, -10.178], [-4.733, -2.064, -10.085], [-8.051, 0.116, -10.21], [-3.372, 2.651, -9.519], [-3.224, 0.671, -9.455], [-6.495, -4.597, -9.376], [-6.472, -2.61, -9.385], [-6.394, 0.596, -9.223], [-6.432, 2.551, -9.038], [-3.282, 3.228, -7.559], [-3.238, 0.067, -7.54], [-3.252, 5.21, -7.505], [-6.48, -2.026, -7.461], [-6.461, -0.071, -7.375], [-3.243, -1.904, -7.29], [-8.112, 0.609, -6.54], [-1.622, 0.64, -6.566], [-4.837, 0.656, -6.53], [-1.664, 2.619, -6.592], [-4.823, 2.636, -6.493], [-4.888, -2.636, -6.495], [-4.849, 0.006, -4.67], [-4.865, -1.97, -4.643], [-1.623, 0.027, -4.692], [-4.85, 3.272, -4.637], [-8.102, -0.012, -4.663], [-8.102, -1.99, -4.696], [-6.478, -2.605, -3.74], [-6.478, -4.585, -3.74], [-3.239, -2.605, -3.74], [-6.478, 0.64, -3.74], [-3.239, 2.62, -3.74], [-3.239, 0.64, -3.74], [-3.239, 0.008, -1.87], [-3.239, -1.973, -1.87], [-6.478, -5.218, -1.87], [-3.239, 3.253, -1.87], [-6.478, 0.008, -1.87], [-6.478, -1.973, -1.87], [-4.858, -2.605, -0.935], [-8.097, 0.64, -0.935], [-4.858, 2.62, -0.935], [-4.858, 0.64, -0.935], [-8.097, -2.605, -0.935], [-1.619, 0.64, -0.935], [-1.619, 0.008, 0.935], [-4.858, 3.253, 0.935], [-8.097, 0.008, 0.935], [-8.097, -1.973, 0.935], [-4.858, 0.008, 0.935], [-4.858, -1.973, 0.935], [-3.239, -2.605, 1.87], [-6.478, 0.64, 1.87], [-3.239, 2.62, 1.87], [-3.239, 0.64, 1.87], [-6.478, -2.605, 1.87], [-6.478, -4.585, 1.87], [-6.478, -5.218, 3.74], [-3.239, 3.253, 3.74], [-6.478, 0.008, 3.74], [-6.478, -1.973, 3.74], [-3.239, 0.008, 3.74], [-3.239, -1.973, 3.74], [-4.859, 2.623, 4.676], [-4.855, 0.641, 4.651], [-8.099, -2.634, 4.659], [-1.62, 0.612, 4.705], [-4.857, -2.613, 4.668], [-8.105, 0.635, 4.654], [-4.862, -0.032, 6.494], [-8.157, -0.063, 6.486], [-1.655, -0.032, 6.589], [-8.121, -2.042, 6.548], [-4.897, -2.014, 6.553], [-4.882, 3.214, 6.558], [-3.269, 2.559, 7.487], [-6.504, 2.594, 7.488], [-3.293, 0.579, 7.503], [-6.517, 0.619, 7.329], [-6.506, -2.728, 7.449], [-6.482, -4.694, 7.517], [-6.565, -0.163, 9.081], [-3.264, 3.118, 9.38], [-3.426, -0.014, 9.412], [-3.308, -2.0, 9.37], [-9.681, -0.116, 9.423], [-6.545, -2.116, 9.344], [-4.914, 2.547, 10.32], [-5.144, 0.61, 10.202], [-1.681, 0.467, 10.199], [-1.657, 2.422, 10.315], [-4.91, -2.74, 10.2], [-7.994, 0.536, 10.238], [-1.746, -0.656, 11.859], [-6.557, 0.391, 11.728], [-8.241, -2.028, 12.11], [-3.935, 1.653, 13.427], [-4.997, -2.41, 12.202], [-3.534, 0.086, 12.298], [-6.629, -4.8, 12.528], [-2.693, 4.039, 13.229], [-4.426, -1.051, 13.257], [-5.343, -3.858, 13.362], [-6.2, 0.652, 14.228], [-5.391, 3.421, 14.312], [-6.91, -1.912, 14.496], [-1.271, 0.744, 14.628], [-4.493, -2.618, 15.521], [-2.992, 2.71, 15.528], [-8.551, 0.01, 15.568], [-3.839, 0.036, 15.56], [-5.362, 1.894, 16.613], [-1.288, -0.731, 16.703], [-6.154, -0.677, 16.675], [-6.866, -3.288, 16.719], [-2.793, 1.172, 17.813], [-8.483, -1.45, 17.863], [-3.619, -1.433, 17.846], [-7.68, 1.193, 17.877], [-0.432, 0.48, 18.917], [-6.096, -2.112, 18.931], [-4.476, 3.084, 18.907], [-5.272, 0.496, 18.898], [-6.784, 2.389, 20.084], [-2.768, -0.251, 20.057], [-7.6, -0.254, 20.072], [-1.965, 2.333, 20.057], [-4.282, 1.626, 21.238], [-3.464, 4.224, 21.204], [-5.083, -0.98, 21.225], [-5.901, -3.61, 21.204], [-1.885, 0.918, 22.283], [-7.553, -1.673, 22.275], [-2.698, -1.687, 22.311], [-6.768, 0.93, 22.285], [-5.045, -2.416, 23.423], [-4.188, 0.203, 23.473], [-9.143, 0.192, 23.418], [-3.409, 2.8, 23.472]]}}], "notes_on_the_results": {"notes": ["at electron barriers under 0.37 eV the Fermi level is inside r²SCAN's own conduction band, whose electrons may hold the barrier up", "the search could add or remove atoms at the chemical potentials given, as if from a reservoir, and the interface energy includes what that gained; had the two crystals been their only source, with pure elements left over, the same cells would give 1.16 J/m², or less if those elements reacted in turn"]}, "run_times": ["structure search with the learned potential PET-MAD (161 atoms): 843 s on 16 vCPUs (AMD EPYC).", "r²SCAN relaxation in our DFT code (161 atoms): 459 s on 16 vCPUs (AMD EPYC).", "r²SCAN single point in our DFT code (161 atoms): 826 s on 16 vCPUs (AMD EPYC)."]}